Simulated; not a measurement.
{"formula": "Mo2Zn9Al3", "space_group": "P-3m1", "property": "plasma frequency and Fermi velocity", "method": {"name": "r²SCAN", "program": "The DFT code and BoltzTraP2 26.3.1", "known_error": "In our tests on 28 metals, its plasma frequencies missed the measured ones by 13% in the median and were mostly too high, most of all in the magnets Fe and FeSn, at 1.7 and 2.6 times the measured."}, "notes": ["BoltzTraP2 interpolated the bands from 2214 irreducible k-points. The sums over the Fermi surface are at 300 K, without spin–orbit coupling. The plasma frequency is Drude's, unscreened. All electrons are taken to have one mean free path λ, which isn't calculated. Correlations that make electrons heavier are left out."], "structure": {"cell": {"a": 5.428, "c": 8.695}, "sites": [["Mo", "2d", "1/3", "2/3", 0.2591], ["Zn", "3e", 0.5, 0, 0], ["Zn", "6i", 0.1606, 0.8394, 0.7569], ["Al", "3f", 0.5, 0, 0.5]], "relaxed_in": "r²SCAN", "starting_structure": "a calculated one, made by putting other elements into a structure from the Materials Project or the Crystallography Open Database and relaxing it with the learned potential PET-OMat"}, "values": {"plasma_frequency_eV": 3.8, "rms_fermi_velocity_1e5_m_per_s": 5.81, "resistivity_times_mean_free_path_1e-16_ohm_m2": 20.9, "lowest_plasma_frequency_eV": 3.75, "highest_plasma_frequency_eV": 3.89, "resistivity_times_mean_free_path_along_best_axis_1e-16_ohm_m2": 20.0, "resistivity_times_mean_free_path_along_worst_axis_1e-16_ohm_m2": 21.4}, "ground_state": {"method": "r²SCAN", "program": "dft", "energy_above_hull_meV_per_atom": 31, "magnetic_order": "none"}, "notes_on_the_results": {"notes": ["The plasma frequency is 3.75 eV in the ab plane and 3.89 along c, with a root mean square of 3.80. On their own k-mesh, these sums have 0.26 states per eV and atom at the Fermi level.", "The resistivity times λ is 21.4 × 10⁻¹⁶ Ω m² in the ab plane and 20.0 along c, with a harmonic mean of 20.9."]}, "run_times": {"this_property": ["r²SCAN single point with band energies, 10 runs (14 atoms, 243 k-points): from 9 s (bands at 54 k-points) to 37 s (bands at 1,107 k-points) on 16 vCPUs (AMD EPYC), summing to 3.5 min.", "BoltzTraP2, band interpolation and Boltzmann transport, 5 runs (14 atoms, 5 bands): from 8 s (119 irreducible k-points) to 38 s (2,214 irreducible k-points) on 4 vCPUs (AMD EPYC), summing to 75 s.", "Together these used 62 vCPU-minutes."]}}